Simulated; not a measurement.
{"formula": "PdCrS2", "space_group": "P6_3/mmc", "property": "magnetic moments under pressure", "method": {"name": "r²SCAN, from cells of slightly less and more volume with the shape and atoms relaxed, at 0 K", "program": "dft", "known_error": "In our tests of r²SCAN on three strongly magnetic metals, the net moment's fall with pressure was within 12% of the measured one in two of them, but three times too small in YFe₂, and in 29 crystals whose d ln m/d ln V was 1 or more, another meta-GGA found no magnetic order in half, and typically differed by a factor of two in the rest."}, "notes": ["The remaining notes are on the crystal's structure and ground state.", "Without a U, r²SCAN can turn an insulating sulfide or selenide with moments into a metal, as r²SCAN did GaV₄S₈ in our tests, though most such metals had no gap in HSE06 either.", "r²SCAN can give a metal moments that are too large, or that the real one lacks, and can choose the wrong order."], "caution": "The crystal's structure or ground state is in some doubt; see the notes after the results.", "values": {"log_moment_slope_with_log_volume": 1.81, "hydrostatic_bulk_modulus_GPa": 73.6}, "structure": {"cell": {"a": 3.189, "c": 14.827}, "sites": [["Pd", "2a", 0, 0, 0], ["Cr", "2c", "1/3", "2/3", 0.25], ["S", "4e", 0, 0, 0.1536]], "relaxed_in": "r²SCAN", "starting_structure": "a calculated one from the Alexandria database"}, "ground_state": {"method": "r²SCAN", "program": "dft", "energy_above_hull_meV_per_atom": 216, "magnetic_order": "antiferromagnetic"}, "notes_on_the_results": {"notes": ["With 2% less and more volume (steps of 0.02 in ln V), and the shape and atoms relaxed, in the same magnetic order, the pressure changes by +1.53 and −1.42 GPa, which is a bulk modulus of 73.6 GPa. Each 1% of volume changes a by 0.47% and c by 0.07%.", "The integral of the spin density's size, which is 0.65 μB per atom, changes by −3.74% when squeezed and by +3.49% when stretched, so d ln m/d ln V is 1.81.", "The remaining notes are on the crystal's structure and ground state.", "In its magnetic order, a distortion strains the crystal by up to 0.9% and shifts atoms by up to 0.03 Å, which is averaged out in the structure that is given."]}, "run_times": {"this_property": ["r²SCAN relaxation in a fixed cell, 6 runs (16 atoms, 336 k-points, spin-polarised): from 30 s (2 steps) to 2.1 min (3 steps) on 16 vCPUs, summing to 5.6 min."]}}